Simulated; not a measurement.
{"formula": "MgZrFe4", "space_group": "F-43m", "property": "magnetocrystalline anisotropy and orbital moments", "method": {"name": "r²SCAN with spin–orbit coupling, by second variation with a local stand-in for r²SCAN's exchange–correlation kernel in the spins' response", "program": "dft", "known_error": "We haven't tested its orbital moments against measurements."}, "notes": ["Orbital moments are means over a site's atoms, within atomic spheres, in second variation, and positive where parallel to the atom's spin.", "The finest k-mesh has 432 points, with 59 empty bands and a smearing of 0.1 eV.", "The remaining notes are on the crystal's structure and ground state.", "r²SCAN puts the magnetic metals Cr, Fe and Co too low in energy beside many of their compounds, so one that has been made can seem unstable, most of all where that element is among its competing phases.", "r²SCAN can give a metal moments that are too large, or that the real one lacks, and can choose the wrong order."], "values": {"anisotropy_constant_MJ_per_m3": null, "spin_magnetisation_T": 1.07, "orbital_moments_μB": {"spins along a": {"Zr": -0.02, "Fe": 0.044}}}, "structure": {"cell": {"a": 7.026}, "sites": [["Mg", "4a", 0, 0, 0], ["Zr", "4c", 0.25, 0.25, 0.25], ["Fe", "16e", 0.6241, 0.6241, 0.6241]], "relaxed_in": "r²SCAN", "starting_structure": "a calculated one from the Open Quantum Materials Database"}, "ground_state": {"method": "r²SCAN", "program": "dft", "energy_above_hull_meV_per_atom": 71, "magnetic_order": "ferrimagnetic"}, "notes_on_the_results": {"notes": ["Spin–orbit coupling is added to the collinear state by second variation. In r²SCAN the spin moments within atomic spheres are Mg −0.18, Zr −0.77, Fe 2.50 μB.", "The crystal and its order are cubic, so to second order in the coupling no direction is favoured. The fourth-order constant that is left isn't calculated. In a metal it is usually some hundredths of a MJ/m³, but can be much more where an atom has a large orbital moment."]}, "run_times": {"this_property": ["r²SCAN single point with force-theorem magnetic anisotropy (6 atoms, 432 k-points, spin-polarised): 41 s on 4 vCPUs (Intel Xeon)."]}}